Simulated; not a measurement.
{"formula": "Rb2TlFeF6", "space_group": "P2_1/c", "property": "magnetic ground state among collinear orders", "method": {"name": "r²SCAN+U (U = 2.5 eV on Fe)", "program": "dft", "known_error": "On oxides and halides with a U in our tests, it told rightly whether a magnet has a net moment or is an antiferromagnet in 158 of 184, missed measured ordered moments by 0.3 μB on average, and gave an order to 10 of 11 that really have none. Its competing phases and elements may have used any of our builds. Put on one zero, their energies agreed within 0.13 meV per atom in nine of ten, but about one magnetic run in fifty ended in another state."}, "notes": ["The moments are spins alone, and a site's is that within a sphere whose radius is about 0.4 of its atom's shortest bond.", "A label such as F1 counts that element's sites, in the structure's order.", "The values with spin–orbit coupling rest on a further run, with no atom moved and the spins started along c. All the others leave it out.", "In our tests on five chlorides and bromides, the gap in r²SCAN with a U was up to 1.5 eV too narrow. We have tested no fluoride, whose gap may be several eV too narrow."], "caution": "Some of these results are doubtful; see the notes after them.", "values": {"magnetic_order": "antiferromagnetic", "kind_of_order_is_decided_in_this_method": true, "net_moment_μB_per_formula_unit": 0.0, "site_moments_μB": {"Fe": [4.09, -4.09], "F1": [0.09, -0.09], "F2": [0.09, -0.09], "F3": [0.09, -0.09]}, "with_spin_orbit": {"sizes_of_spin_moments_μB": {"Fe": 4.08}}, "without_it_on_the_same_k_points": {"sizes_of_spin_moments_μB": {"Fe": 4.09}}, "list_of_orders": [{"order": "the ground state's order (spins opposed in all of the Fe–Fe pairs at 6.35 Å, none at 6.37 Å, all at 6.41 Å and none at 6.45 Å)", "energy_meV_per_magnetic_atom": -2.5}, {"order": "spins opposed in all of the Fe–Fe pairs at 6.35 Å, all at 6.37 Å, none at 6.41 Å and none at 6.45 Å", "energy_meV_per_magnetic_atom": -2.5}, {"order": "spins opposed in all of the Fe–Fe pairs at 6.35 Å, half at 6.37 Å, half at 6.41 Å and none at 6.45 Å", "energy_meV_per_magnetic_atom": -1.8}, {"order": "spins opposed in none of the Fe–Fe pairs at 6.35 Å, half at 6.37 Å, half at 6.41 Å and all at 6.45 Å", "energy_meV_per_magnetic_atom": -1.8}, {"order": "parallel spins", "energy_meV_per_magnetic_atom": 0}]}, "structure": {"cell": {"a": 6.354, "b": 6.454, "c": 10.985, "beta": 124.83}, "sites": [["Rb", "4e", 0.2594, 0.0367, 0.7507], ["Tl", "2a", 0, 0, 0], ["Fe", "2d", 0.5, 0, 0.5], ["F", "4e", 0.218, 0.0274, 0.2918], ["F", "4e", 0.2885, 0.6745, 0.0344], ["F", "4e", 0.3771, 0.2451, 0.5458]], "relaxed_in": "r²SCAN+U (U = 2.5 eV on Fe)", "starting_structure": "a calculated one from the Alexandria database"}, "ground_state": {"method": "r²SCAN+U", "program": "dft", "energy_above_hull_meV_per_atom": 13}, "notes_on_the_results": {"notes": ["By their coarse meshes of k-points, the list's energies can be several meV off.", "Spins are opposed in all of the Fe–Fe pairs at 6.35 Å and in none at 6.37 Å. The spins form alternating (100) layers, 5.2 Å apart. With its spins parallel, the net moment is 5.00 μB per formula unit, which counts the spin outside the spheres too.", "This is the lowest state found from nine collinear starts. The list's distances and energies, per Fe, are from rougher runs with fewer k-points, on the structure relaxed from parallel spins. With the full k-points, and relaxed only where that promised a gain, this state lies 2.4 meV per Fe below parallel spins. Relaxing this order promised next to no gain, so its structure is the one to which the parallel start relaxed. The list leaves out further states, from −1.0 up."]}}